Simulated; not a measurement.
{"formula": "CaMg2N2", "space_group": "P-3m1", "property": "point defect", "of": {"defect": "Mg vacancy"}, "method": {"name": "HSE06 supercell at one k-point, with the atoms held where r²SCAN left them after a search in PBEsol, and corrected for its size", "program": "VASP 6.6.1, with our DFT code for the band gap and the permittivities, and pydefect 0.10.1 for the correction", "known_error": "This sort of defect wasn't checked systematically, but donors' levels deeper than 0.1 eV were 0.3 eV from measured ones on average, and anion vacancies' 0.5 eV; it binds localised holes less deeply than our study in r²SCAN, by up to 2 eV in the widest gaps."}, "notes": ["Charges from +4 to −2 were calculated, in a supercell of 90 atoms whose images lie 10.6 Å apart. There, at one mean-value k-point, away from Γ, VASP relaxed 30 defect structures with PBEsol, and then, with r²SCAN, the best at each charge that the defect held. A relaxation stops, often at its first step in the second functional, once it is predicted to gain under 4 meV more in the first or 8 meV in the second, and that gain is counted. One that runs out of steps may have up to 50 meV left. The size correction (after Kumagai and Oba) uses a static permittivity of 13 to 21 by axis.", "At a charge of 0 or above, the vacancy's holes can bond the anions around it in many ways. So further starting structures brought those anions together, or moved one towards the empty site. The most promising new structures, if any, were also relaxed in r²SCAN, and count where it finds them clearly lower. A still lower one isn't ruled out.", "Only the nearest neighbours are listed, so longer bonds may be left out.", "The remaining notes are on the crystal's structure and ground state.", "The gap in r²SCAN is typically 20 to 30% too narrow, by our tests."], "caution": "Some of these results are doubtful; see the notes after them.", "values": {"host_band_gap_eV": 3.25, "stable_charges": null, "transition_levels": [{"charges": "+3/-1", "above_valence_band_eV": null, "below_conduction_band_eV": null}, {"charges": "-1/-2", "above_valence_band_eV": 0.88, "below_conduction_band_eV": 2.37}]}, "structure": {"cell": {"a": 3.53, "c": 6.056}, "sites": [["Ca", "1a", 0, 0, 0], ["Mg", "2d", "1/3", "2/3", 0.3598], ["N", "2d", "1/3", "2/3", 0.7331]], "relaxed_in": "r²SCAN", "starting_structure": "a calculated one from the Materials Project"}, "ground_state": {"method": "r²SCAN", "program": "our DFT code", "energy_above_hull_meV_per_atom": 0, "magnetic_order": "none"}, "notes_on_the_results": {"notes": ["VASP then ran HSE06 on eight of the defect's structures and on the perfect cell, with the atoms held. Those are the states that were stable in r²SCAN or might become so, and the hybrid hasn't tested any other charge. The valence-band top is the perfect cell's highest level, moved by r²SCAN's step from its k-point to the true top, and the gap of 3.3 eV is HSE06's by our DFT code.", "The study in r²SCAN has these doubts. The closed shell at a charge of +2 came out unstable beside a stable open one, from whose structure it wasn't started. So a lower form or spin of it may have been missed, and its energy and levels aren't settled. Whether a charge more positive than 0 is stable isn't known, since that turns on an energy that this method can't give. The hybrid ran only on its structures, so a level beside a charge of +2 isn't settled here either.", "As the Fermi level rises through the gap, the defect's charge seems to go from +3 to −1, then −2. (+3/−1) isn't settled: at a charge of 0, a further hole may well be held like the one before it, but this method can't show by how much. The charge of +3 may not be stable at all, since the state at a charge of 0 may lie lower. (−1/−2) lies 0.88 eV above the valence-band top and 2.37 eV below the conduction-band bottom.", "Counting from the valence-band top, the study from r²SCAN's energies, in the same gap, has (+3/−1) unsettled at 0.28 eV; (−1/−2) at 1.10 eV. That study's energy at a charge of −1 isn't plain r²SCAN's, whose self-interaction tends to spread a carrier. The trapped hole's energy is taken from its orbital, as calculated in the same structure without that carrier. Not all of that study's levels are settled.", "At a charge of −2, its 4 nearest N (at first 2.11 to 2.26 Å away) move about 0.2 Å outwards. At a charge of −1, with one unpaired electron and 65% of the atoms' spin on one N, its 4 nearest N (at first 2.11 to 2.26 Å away) move about 0.2 Å outwards. At a charge of +3, with one unpaired electron, one N atom nearby moves 2.4 Å, into the empty site, and then has 2 N at 1.36 Å.", "At a charge of +3, HSE06 leaves a force of 1.3 eV/Å, net of any in the perfect cell, on an atom, so that state might gain up to some tenths of an eV by relaxing. With self-interaction taken out, the study in r²SCAN traps a hole 1.10 eV from the valence-band top, at a charge of −1. Methods can differ by half an eV or more on such a carrier, even on one structure.", "These further numbers aren't settled. By HSE06's own states, at +4, +3, +2, +1, 0, −1 and −2, (0/−1) lies 1.53 eV inside the valence band, and (+3/−1) lies 0.41 eV above the valence-band top.", "HSE06 often makes so wide a gap too narrow, by a few tenths of an eV or, in the widest, by over 2 eV, so levels may lie further from one edge or both than is given, and one just inside the true gap may be missed."]}, "run_times": {"this_property": ["Our DFT code, r²SCAN single point (5 atoms, 196 k-points): 4 s on 4 vCPUs (AMD EPYC).", "Our DFT code, HSE06 single point with band energies (5 atoms, 196 k-points, bands at 2 k-points): 14 s on 16 vCPUs (AMD EPYC).", "Our DFT code, r²SCAN single point with band energies (5 atoms, 320 k-points, bands at 4 k-points): 5 s on 4 vCPUs (AMD EPYC).", "Our DFT code, r²SCAN DFPT Γ-point phonons, permittivity and Born charges with their ground state (5 atoms, 288 k-points, further k-points of its own for the field's response): 13 s on 16 vCPUs (AMD EPYC).", "pydefect, finite-size charge corrections, 45 runs: 2 to 4 s each on 4 vCPUs (AMD EPYC), summing to 1.9 min.", "Its runs, timed or not, include those on the perfect crystal, and the semilocal search for the defect's structures."]}}